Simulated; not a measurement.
{"property": "capture of carriers at a defect's level", "host": "α-Al₂O₃", "formula": "Al2O3", "space_group": "R-3c", "defect": "C on a site of Al next to Y on a site of Al", "symbol": "C_Al–Y_Al", "level": "(0/-1)", "series": ["Capture at the levels of C_Al–Y_Al in α-Al₂O₃", "Capture at the (0/-1) level of C_Al in α-Al₂O₃, alone and with a neighbouring defect", "Capture at the (0/-1) level of Y_Al in α-Al₂O₃, alone and with a neighbouring defect"], "method": "Every value is calculated by DFT, and not measured, in our plane-wave PAW DFT code. Each is under its method's name: the screened hybrid HSE06; DD-r²SCAN, which is r²SCAN with a share of 1/ε∞ = 0.322 of unscreened exact exchange; the middle-range hybrid HISS; or plain r²SCAN, whose gap is too narrow. The cell has 190 sites, on r²SCAN's lattice, with one mean-value k-point and smooth cutoffs centred on 510 eV (HSE06 and HISS) and 540 eV (DD-r²SCAN and r²SCAN). Each charge's start came from a search of many sites, shapes and spins in r²SCAN and HSE06, on an earlier build. HSE06 relaxed those starts. To find two states that a downhill path joins, one charge's structure is then given the other charge and relaxed. Each method relaxed both states at those spins, and followed each along the line through the minima, with closed shells kept unpolarised. Lower electronic states were searched for at both minima's structures, and not at the other points. The points take a looser SCF tolerance than the default, which moved a test's energy by under 0.2 meV. Where the carrier leaves its orbital on the defect, the difference of the two curves is extended as a straight line. Levels have Kumagai and Oba's correction (Phys. Rev. B 89, 195205), and count from that method's own band edges. The ions beyond the cell are added, as a second vibration that a point charge displaces, to the relaxation energies, Huang–Rhys factors, light, barriers and cross-sections. Cross-sections follow Alkauskas, Yan and Van de Walle (Phys. Rev. B 90, 075202), on each method's anharmonic curves. All take HSE06's electron–phonon coupling with the bands within 26 meV of the edge, uncorrected for the cell's charge, and a point charge's Sommerfeld factor at HSE06's harmonic mean mass. That analysis is by our own code. There is no spin–orbit coupling, dispersion term, vibrational entropy or narrowing of the gap by vibrations.", "lab_check": {"result": "This kind missed most of the marks that were set before it was compared with measurements. Only its levels passed. The figures are HSE06's, mostly for Si, Ge and GaN, and no gate oxide or silicon nitride was checked.", "levels": "Passed in HSE06 and DD-r²SCAN, and missed in the other two. 55 of 57 were found, and missed by 0.13 eV on average (10% of the gap), and by up to 0.67. DD-r²SCAN's missed by 0.13, HISS's by 0.18 and r²SCAN's by 0.28. Differences within a host missed by 0.14 eV, which is 90% of their mean size, though those over 0.2 eV had the right sign in 93% of pairs. The only three in oxides (Ga₂O₃ and ZnO) were all about 0.4 eV too shallow (34 to 71% of their depth). HSE06's gaps of GaN and AlN are 8% too narrow, and the other hybrids' 5 to 16% too wide. Oxides' gaps may be further off.", "relaxation_energies": "Missed. 20 were too large by 0.17 eV on average (53% of the measured mean), as an offset and not a factor, and the other hybrids' were larger still. In GaN about 0.07 eV of that comes from how the measured ones are defined. Changes within a host were good to 28%, and those over 0.1 eV had the right sign in 96% of pairs. Ten phonon energies were 37% too low, largely as they leave out the ions beyond the cell.", "light": "Missed. All 16 energies were too low, by 0.45 eV on average (17%; DD-r²SCAN's missed by 12% and HISS's by 11%) and by up to 1.3 in ZnO, though changes over 0.2 eV within a host all had the right sign. Ten widths in GaN were within 11% on average, but their order was unreliable.", "cross_sections": "Missed badly. 30 of 44 got a value. The 16 that release under three times their relaxation energy were off by a median factor of 10, and by up to 10⁵. The other 14 were off by a median factor of about 6,000, and by up to 10¹⁰ or more, nearly all too low, as were all 7 at attractive centres.", "barriers": "Missed. The cross-sections' own had a value for only 11, which missed by 0.02 eV on average, or as much as their size. Of the 16 classical barriers on the curves, 8 were under 0.1 eV, and the rest were 0.12 to 2.3 eV. So a high barrier or a small cross-section here doesn't show that the real capture is slow."}, "known_error": "A random sample, of 69 levels of 25 defects, was repeated in HSE06 in a cell about twice as large, at one k-point. In gaps over 2 eV the levels moved by 0.3% of the gap on average, the relaxation energies by 1.5% of their mean and the barriers by 5% of theirs. In narrower gaps those were 1.3%, 7% and 27%, the last mostly in a few cases. Cross-sections typically moved under twofold, but at worst by over 10⁵ (in Ge). By the later, fuller set of those repeats, about one in nine distances between the minima, and one in seven Huang–Rhys factors, moved by 10% or more. Searching 26 crossings in all coordinates changed their barriers by about 20% of their mean, and lowered 5 by over 0.1 eV. In a small cell, VASP's HSE06 repeated 172 sums of the two relaxation energies to 0.3% of their mean in the wider gaps, and to 0.5% in the narrower. In one more it ended in another electronic state, and was 55% higher. A barrier that rests on an extended curve is rough. Searching 61 defects again, with three times the random moves, found a lower state at 7 of their 183 stable charges (4%).", "definitions": "Q is the mass-weighted distance along the straight line from the higher charge's minimum (x = 0) to the lower's (x = 1). A charge's relaxation energy is its energy at the other's structure above its own minimum. Its phonon energy is from the cell's curvature along Q about that minimum, and its Huang–Rhys factor counts the phonons in its relaxation. A barrier on the curves is the least classical energy at which the two states meet, with the carrier at its band's edge. Tunnelling or a crossing off the line can make a real activation energy far lower, and a repulsive centre's field adds to it. Marcus's is (released − λ)²/4λ, for the mean relaxation energy λ, where the two are within twofold. A capture is inverted if it releases more than the final charge's relaxation energy. Light's energies are vertical ones, between the level and that band's edge. They're given where they lie in the gap and both charges keep the carrier on the defect, and don't show that it glows. A width is at half height, for a Gaussian. It takes one vibration along the line for all those in the cell, and so is narrower than they would give wherever soft and stiff ones both take part. A cross-section is for direct capture by many phonons alone, into one final structure, and is the coefficient over √(3kT/m), with the density-of-states mass. It leaves out capture through excited or hydrogen-like states, other vibrations, Auger capture and light, so a real one can be far larger. The carrier is taken to be in its band, though many oxides trap holes by themselves. A host's atom between the sites, with an empty site beside it, has sometimes just swung aside by about 1 Å, with its bonds whole. A small v is a vacancy.", "notes_with_values_in_HSE06_unless_they_name_another_method": ["Some of these results are doubtful; see the notes after them."], "band_gap_eV": {"HSE06": 8.11, "DD-r²SCAN": 10.15, "HISS": 9.45, "r²SCAN": 7.15}, "level_above_valence_band_eV": {"HSE06": 4.88, "DD-r²SCAN": 6.11, "HISS": 5.63, "r²SCAN": 4.11}, "distance_between_the_minima_u½Å": {"HSE06": 2.61, "DD-r²SCAN": 2.66, "HISS": 2.68, "r²SCAN": 2.63}, "longest_move_of_an_atom_Å": {"HSE06": 0.31, "DD-r²SCAN": 0.32, "HISS": 0.32, "r²SCAN": 0.32}, "part_of_each_relaxation_energy_from_ions_beyond_the_cell_eV": 0.39, "states": [{"charge": 0, "net_spin_μB": 1, "structure_in_HSE06": "One C lies between the sites, with 3 O at 1.37 to 1.39 Å. One Y lies 0.32 Å from a 6-fold site of Al, with 7 O at 1.98 to 2.98 Å. A 6-fold site of Al is empty, 1.20 Å from the C and 2.62 Å from the Y. Those two atoms are 3.19 Å apart.", "relaxation_energy_eV": {"HSE06": 2.59, "DD-r²SCAN": 2.82, "HISS": 2.82, "r²SCAN": 2.55}, "phonon_energy_meV": {"HSE06": 49, "DD-r²SCAN": 50, "HISS": 50, "r²SCAN": 49}, "Huang_Rhys_factor": {"HSE06": 48.0, "DD-r²SCAN": 52.0, "HISS": 52.0, "r²SCAN": 48.0}}, {"charge": -1, "net_spin_μB": 0, "structure_in_HSE06": "One C lies between the sites, with 3 O at 1.45 to 1.49 Å and 1 Al at 2.07 Å. One Y lies 0.35 Å from a 6-fold site of Al, with 7 O at 1.97 to 2.88 Å. A 6-fold site of Al is empty, 1.51 Å from the C and 2.52 Å from the Y. Those two atoms are 3.29 Å apart.", "relaxation_energy_eV": {"HSE06": 2.65, "DD-r²SCAN": 2.82, "HISS": 2.8, "r²SCAN": 2.63}, "phonon_energy_meV": {"HSE06": 67, "DD-r²SCAN": 68, "HISS": 68, "r²SCAN": 66}, "Huang_Rhys_factor": {"HSE06": 37.0, "DD-r²SCAN": 39.0, "HISS": 39.0, "r²SCAN": 37.0}}], "electron_capture": {"reaction": "C_Al–Y_Al(0) + e⁻ → C_Al–Y_Al(-1)", "centre": "neutral", "energy_released_eV": {"HSE06": 3.24, "DD-r²SCAN": 4.04, "HISS": 3.82, "r²SCAN": 3.04}, "barrier_on_the_curves_eV": {"HSE06": 0.05, "r²SCAN": 0.02}, "Marcus's_barrier_eV": {"HSE06": 0.04, "DD-r²SCAN": 0.13, "HISS": 0.09, "r²SCAN": 0.02}, "emitted_light_eV": {"HSE06": 0.59, "DD-r²SCAN": 1.23, "HISS": 1.02, "r²SCAN": 0.41}, "its_width_at_0_K_eV": {"DD-r²SCAN": 0.83}, "absorbed_light_that_frees_the_carrier_eV": {"HSE06": 5.82, "DD-r²SCAN": 6.86, "HISS": 6.63, "r²SCAN": 5.58}, "doubts_on_the_cross_section": "With the coupling at C_Al–Y_Al(0) instead, HSE06 gives 3.8e-16 cm².", "direct_multiphonon_cross_section_at_300_K_cm²": {"HSE06": 1.2e-14, "DD-r²SCAN": 3.7e-16, "HISS": 1.5e-15, "r²SCAN": 2.2e-14}, "its_range_among_the_hybrids_in_decades": 1.5, "in_HSE06": {"coupling_eV_per_u½Å": 0.077, "coupling_taken_at": "C_Al–Y_Al(-1)", "Sommerfeld_factor_at_300_K": 1.0, "coefficient_at_300_K_cm³_per_s": 2.3e-07, "cross_section_cm²": {"150 K": 1.5e-14, "450 K": 1.2e-14}, "its_activation_energy_near_300_K_eV": 0.0}}, "hole_capture": {"reaction": "C_Al–Y_Al(-1) + h⁺ → C_Al–Y_Al(0)", "centre": "attractive", "energy_released_eV": {"HSE06": 4.88, "DD-r²SCAN": 6.11, "HISS": 5.63, "r²SCAN": 4.11}, "barrier_rests_on_an_extended_curve_in": "r²SCAN", "Marcus's_barrier_eV": {"HSE06": 0.49, "DD-r²SCAN": 0.96, "HISS": 0.71, "r²SCAN": 0.22}, "emitted_light_eV": {"HSE06": 2.29, "DD-r²SCAN": 3.29, "HISS": 2.81, "r²SCAN": 1.57}, "its_width_at_0_K_eV": {"HSE06": 0.89, "DD-r²SCAN": 0.94, "HISS": 0.94, "r²SCAN": 0.85}, "absorbed_light_that_frees_the_carrier_eV": {"HSE06": 7.53, "DD-r²SCAN": 8.92, "HISS": 8.43, "r²SCAN": 6.74}, "doubts_on_the_cross_section": "An attractive centre often captures much faster through its hydrogen-like states.", "direct_multiphonon_cross_section_at_300_K_cm²": {"HSE06": 1.5e-20, "DD-r²SCAN": "under 1e-24", "HISS": 2.4e-22, "r²SCAN": 6.2e-18}, "in_HSE06": {"coupling_eV_per_u½Å": 0.0072, "coupling_taken_at": "C_Al–Y_Al(0)", "Sommerfeld_factor_at_300_K": 15.0, "coefficient_at_300_K_cm³_per_s": 1.2e-13, "cross_section_cm²": {"150 K": 1.6e-20, "450 K": 3.3e-20}, "its_activation_energy_near_300_K_eV": 0.03}}, "agreement_between_methods": {"the_level_lies": {"in the gap's upper half": "HSE06, DD-r²SCAN, HISS and r²SCAN"}, "the_lower_barrier_on_the_curves_is": {"the electron's": "HSE06, DD-r²SCAN, HISS and r²SCAN"}, "the_electron's_capture_is": {"inverted": "HSE06, DD-r²SCAN, HISS and r²SCAN"}, "the_hole's_capture_is": {"inverted": "HSE06, DD-r²SCAN, HISS and r²SCAN"}, "range_of_λ_among_the_hybrids_as_percent_of_its_mean": 7}, "atoms_in_HSE06": {"orbital_that_takes_the_carrier": "By Löwdin's projections at x = 0.5 and one k-point, which can make like atoms differ, it has 56% on C1 (mostly p), 7% on O1 (mostly p), 6% on O3 (mostly p), 6% on O2 (mostly p) and 5% on Al1 (mostly p), and 1% on the half of the atoms that is furthest from the defect.", "bonds_and_near_distances_that_change_most_Å_from_0_to_-1": ["Al1–C1 2.680 → 2.066", "O15–Al1 1.964 → 2.188", "Al1–O14 1.958 → 2.153", "Al1–O13 1.959 → 2.148", "O3–C1 1.386 → 1.488", "C1–Y1 3.190 → 3.286"], "columns": "atom | place at x = 0, in Å from the defect's middle | move to x = 1, in Å | moments at x = 0 and 1, in μB | Bader charges likewise", "nearest_atoms": ["C1 | 0.00 -0.87 1.03 | -0.01 0.01 0.32 | 0.52 0.00 | 1.65 0.88", "Y1 | 0.00 1.69 -0.87 | -0.02 -0.08 0.06 | 0.01 0.00 | 2.23 2.23", "O1 | -0.65 0.33 0.85 | -0.01 0.04 0.08 | 0.10 0.00 | -1.41 -1.42", "O2 | -0.73 -2.01 0.76 | -0.04 -0.01 0.07 | 0.09 0.00 | -1.44 -1.44", "O3 | 1.36 -0.89 0.78 | 0.03 -0.01 0.06 | 0.09 0.00 | -1.43 -1.43", "O4 | 0.99 0.17 -1.65 | 0.01 0.01 -0.03 | 0.00 0.00 | -1.59 -1.59", "O5 | -1.94 2.05 -1.54 | 0.01 0.01 -0.01 | 0.00 0.00 | -1.66 -1.66", "O6 | -1.52 -0.76 -1.60 | 0.02 0.03 0.01 | 0.00 0.00 | -1.70 -1.70", "O7 | 1.03 3.46 -1.52 | -0.02 -0.04 0.00 | 0.00 0.00 | -1.66 -1.67", "O8 | 0.76 -2.25 -1.63 | -0.01 0.01 -0.01 | 0.00 0.00 | -1.70 -1.70", "O9 | 1.50 1.96 0.80 | 0.01 0.01 0.00 | 0.00 0.00 | -1.68 -1.68", "O10 | -0.80 3.15 0.78 | 0.00 0.01 0.00 | 0.00 0.00 | -1.68 -1.69", "O11 | 0.77 -2.34 2.91 | 0.07 -0.12 0.04 | 0.03 0.00 | -1.72 -1.73", "O12 | -1.70 -0.74 2.92 | -0.12 0.01 0.04 | 0.02 0.00 | -1.72 -1.73", "Al1 | 0.00 -0.83 3.71 | 0.01 -0.02 -0.30 | 0.03 0.00 | 2.59 2.57", "O13 | -0.73 -2.09 5.02 | -0.01 -0.01 -0.03 | 0.00 0.00 | -1.73 -1.72", "O14 | 1.46 -0.82 5.02 | 0.01 -0.01 -0.03 | 0.00 0.00 | -1.72 -1.72", "O15 | -0.73 0.44 5.03 | 0.00 0.02 -0.02 | 0.00 0.00 | -1.72 -1.72"]}, "curves_in_HSE06": {"columns": "x | Q in u½Å | the cell's energy in eV above its own minimum, of C_Al–Y_Al(0) | of C_Al–Y_Al(-1). Brackets mark a point that the curve leaves out, as one charge's electrons are changing their state there or before it, and a dash one that wasn't obtained.", "points": ["-1.26 | -3.29 | 2.613 | –", "-0.90 | -2.35 | 1.383 | (5.452)", "-0.57 | -1.49 | 0.580 | 4.269", "-0.26 | -0.68 | 0.129 | 3.172", "0.00 | 0.00 | 0.000 | 2.252", "0.25 | 0.65 | 0.126 | 1.422", "0.50 | 1.30 | 0.518 | 0.709", "0.75 | 1.96 | 1.197 | 0.199", "1.00 | 2.61 | 2.195 | 0.000", "1.22 | 3.17 | 3.352 | 0.189", "1.38 | 3.59 | 4.418 | 0.634", "1.54 | 4.02 | (5.638) | 1.442", "1.69 | 4.42 | – | 2.653"]}, "host_crystal": {"primitive_cell_Å": ["-4.7596 0.0000 0.0000", "2.3798 -4.1219 0.0000", "-2.3798 1.3740 4.3321"], "supercell_matrix": [[-2, -3, -1], [0, 2, -1], [3, 0, -1]], "nearest_image_Å": 12.7, "means_over_directions_in_r²SCAN": {"optical_permittivity": 3.1, "static_permittivity": 10.1, "mean_longitudinal_optical_phonon_meV": 108}, "masses_of_one_band_and_valley_in_HSE06": {"electron": {"density_of_states": 0.38, "harmonic_mean": 0.38}, "hole": {"density_of_states": 2.1, "harmonic_mean": 0.9}}}, "notes_on_the_results": {"notes_with_values_in_HSE06_unless_they_name_another_method": ["In C_Al–Y_Al(0), C has left its site.", "In C_Al–Y_Al(-1), C has left its site."]}, "run_times": ["HSE06 relaxation and search for lower electronic states in our DFT code, 3 runs (190 atoms): 20 to 25 s each on one H100.", "HSE06 in our DFT code: both charges' relaxations, the points of both curves, and the searches for lower electronic states (190 atoms): 138 s on one H100.", "HSE06 relaxation of the perfect supercell, and band edges in the primitive cell, in our DFT code (190 atoms): 22 s on one H200.", "HSE06 electron–phonon couplings with the band edges in our DFT code (190 atoms): 106 s on one H100.", "DD-r²SCAN in our DFT code: both charges' relaxations, the points of both curves, and the searches for lower electronic states (190 atoms): 200 s on one H100.", "DD-r²SCAN relaxation of the perfect supercell, and band edges in the primitive cell, in our DFT code (190 atoms): 14 s on one H200.", "HISS in our DFT code: both charges' relaxations, the points of both curves, and the searches for lower electronic states (190 atoms): 228 s on one H100.", "HISS relaxation of the perfect supercell, and band edges in the primitive cell, in our DFT code (190 atoms): 28 s on one H200.", "r²SCAN in our DFT code: both charges' relaxations, the points of both curves, and the searches for lower electronic states (190 atoms): 595 s on 32 vCPUs (Intel Xeon 6975P-C).", "r²SCAN relaxation of the perfect supercell, and band edges in the primitive cell, in our DFT code (190 atoms): 12 s on 32 vCPUs (AMD EPYC)."]}